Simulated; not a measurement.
{"formula": "BaCaS2", "space_group": "P4/nmm", "property": "orbital make-up of the electronic states", "method": {"name": "r²SCAN+rVV10, with Löwdin's projections of the states", "program": "our DFT code", "known_error": "In our tests on 61 crystals, our DFT code and VASP agreed within 0.05 eV on a centre and 1 point on a share nine times in ten, but another choice of orbitals often changes a share by 10 to 60% of itself, and typically moves a centre by 0.1 eV, or by 0.3 for an early metal's d and 0.7 for a metal's p."}, "notes": ["Our DFT code projects the states on free atoms' orbitals, made orthogonal by Löwdin's method, and our own script averages over energy, so counts and shares are approximate.", "A shell's centre is the mean energy of the middle 80% of its filled states, over all its element's atoms, and its marks are the means around their 10% and 90% points. Its count includes its share of the bonds, so a formally empty shell has one too.", "Energies are from the valence-band top, and states are counted down to −17 eV. A shell may have gaps between its marks, so its centre is a mean and needn't be a level. Weight in a distant band can pull a mark far out, and the centre too.", "The shares of the highest filled and the lowest empty state are means over any states that are degenerate with them. Those within 0.3 eV can differ, since a flatter band nearby can outweigh that state.", "The rest of the states lies in shells that aren't named, such as most elements' outer s, or in no orbital, as between the atoms. Most metals' empty p shells aren't projected on, so their neighbours' counts and shares take in part of that weight.", "The empty d shells of Ba and Ca are projected on for the shares, and not for the counts.", "The d shells of Ba and Ca are wide enough to take in part of the neighbours' states, so their weight in the filled states can be too high.", "These states are calculated without spin–orbit coupling, which would split Ba 5p.", "The remaining notes are on the crystal's structure and ground state.", "The gap in r²SCAN+rVV10 is typically 20 to 30% too narrow, by our tests."], "structure": {"origin_choice": 2, "cell": {"a": 4.329, "c": 12.019}, "sites": [["Ba", "2c", 0.25, 0.25, 0.1326], ["Ca", "2c", 0.25, 0.25, 0.6167], ["S", "2c", 0.25, 0.25, 0.3873], ["S", "2c", 0.25, 0.25, 0.8584]], "relaxed_in": "r²SCAN+rVV10", "starting_structure": "a calculated one from the Open Quantum Materials Database"}, "values": {"filled_shells": {"Ba 5p": {"electrons_per_atom": 6.0, "centre_eV": -11.37, "lower_mark_eV": -12.3, "upper_mark_eV": -9.8}, "S 3p": {"electrons_per_atom": 5.5, "centre_eV": -1.03, "lower_mark_eV": -1.9, "upper_mark_eV": -0.4}}, "shares_within_0.3_eV_of_the_valence_band_top_percent": {"S 3p": 91, "Ba 5d": 4, "Ca 3d": 2, "the rest": 4}, "shares_within_0.3_eV_of_the_conduction_band_bottom_percent": {"Ba 5d": 79, "Ca 3d": 15, "S 3p": 2, "the rest": 3}, "shares_of_the_highest_filled_state_percent": {"S 3p": 97, "the rest": 2}, "shares_of_the_lowest_empty_state_percent": {"Ba 5d": 86, "Ca 3d": 11, "the rest": 2}}, "ground_state": {"method": "r²SCAN+rVV10", "program": "our DFT code", "energy_above_hull_meV_per_atom": 90, "magnetic_order": "none"}, "notes_on_the_results": {"notes": ["The highest energy at which Ba 5p holds most of the states is −11.15 eV, and the next band begins 0.10 eV above that."]}, "run_times": {"this_property": ["Our DFT code, r²SCAN+rVV10 single point with density of states, 2 runs (8 atoms, 108 k-points, 845-point k-mesh for the density of states): 10 to 14 s each on 16 vCPUs.", "Of these, the runs added for the analysis of the shells (methods run: r²SCAN+rVV10) used 2.7 vCPU-minutes.", "Of these, the runs added for the analysis of the band edges (methods run: r²SCAN+rVV10) used 3.7 vCPU-minutes.", "A calculation may also rest on runs that weren't added for it."]}}